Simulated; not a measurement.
{"material": "amorphous SiO₂/largely crystalline HfO₂ with an oxide layer of 75% Ta and 25% Gd", "family": "dipole layers between amorphous silica and largely crystalline hafnia", "design": {"dopant": "Gd", "codopant": "Ta", "share": 75}, "added_cations_1e14_per_cm2": {"Gd": 1.81, "Ta": 5.44}, "method": "Learned potentials made this structure. NEP89 quenched the two films, and PET-MAD relaxed them, and then, with every mass set to 25 u, melted the middle of the stack at 5000 K, held it at 3200 K for 4.5 ps, cooled it to 1400 K in 9 ps and then to 100 K, and relaxed it. r²SCAN in VASP at 420 eV (PAW, Γ point, dipole correction) then relaxed it for up to 12 steps, towards 0.12 eV/Å. Atoms tagged 0 stayed where the potentials put them, and those tagged 2 moved as one body. A threshold shift is the vacuum step of a blank, which is the same stack with a layer of HfO₂, less this stack's. The learned potential is poor for open 4f shells, so it melted Y in place of Gd, and only the DFT relaxation tells the two apart. There Gd is trivalent, with its 4f electrons held in the core, so their levels are left out of the gap. Our DFT code has no PAW file of Eu, Gd or Yb with 4f in the core, so VASP calculated these cells. The undoped ones are our DFT code's.", "check_against_measurements": "This method missed its check: for six elements, differences between mean shifts were 0.32 V off, where 0.25 was allowed and predicting no change gives 0.44. That supports a large change's direction, and not its size. The other quantities are unchecked. Measured with Gd alone, in other stacks: about −0.35 V from a cap of unknown dose, though +0.11 V without the gate's silicon overlayer (Caraveo-Frescas et al., Applied Physics Letters, 2012).", "limits": "There is no silicon channel, gate metal or fixed charge, and the layer was put at the interface by hand. The potentials have no explicit long-range electrostatics. PET-MAD's energies favour large dipoles more than r²SCAN's do, so it probably exaggerates differences between layers. The slab's free faces can set its gap. The melt's height is fixed by an assumed volume for each oxide, which the added thickness mostly repeats.", "note": "This is one small glass. Its step scatters from glass to glass by 0.6 to 1.2 V, depending on the layer, so only the mean of many is a prediction. A state's shares are of its weight inside VASP's PAW spheres, and another division would give other shares.", "zero_of_the_shifts": "The blank only adds HfO₂ to HfO₂, which should shift nothing, yet its vacuum step lies 0.26 ± 0.05 V from that of the stack with no layer, for an unknown cause. So the zero of these shifts is unsure by about that much, and those from the blank were mostly more negative than the measured ones. This layer's mean shift is negative from the blank and positive from the stack with no layer, so the calculation doesn't show which way it moves a threshold.", "threshold_shift_of_all_cells_V": {"mean": -0.2, "standard_error": 0.069, "cells": 125, "mean_from_the_stack_with_no_layer": 0.067}, "r2SCAN": {"vacuum_step_hafnia_less_silica_eV": -1.211, "slab_gap_eV": 3.831, "highest_filled_state_shares": {"O": 0.95, "Si": 0.0, "Hf": 0.05, "Gd": 0.0, "Ta": 0.0}, "lowest_empty_state_shares": {"O": 0.14, "Si": 0.01, "Hf": 0.1, "Gd": 0.01, "Ta": 0.75}, "threshold_shift_V": -0.128, "largest_force_left_eV_per_angstrom": 0.089, "dopants": {"Gd": {"effective_coordination_number": 5.57, "oxygen_bond_angstrom": 2.295, "share_of_its_oxygens_on_Si": 0.54, "share_of_its_oxygens_on_Hf": 0.38}, "Ta": {"effective_coordination_number": 4.81, "oxygen_bond_angstrom": 1.922, "share_of_its_oxygens_on_Si": 0.25, "share_of_its_oxygens_on_Hf": 0.54}}, "Si_O_Si_bridges": 42, "oxygens_on_one_Si": 12, "O_O_bonds": 0}, "structure_from_the_learned_potentials": {"cell_angstrom": [10.5, 10.5, 30.0], "elements": "O Si O O O O Si O O O Si O O O Si O O Si O Si O Si O O O Si O Si Si O Si Si O O O O Si O O O O O Si O O O O O Si Si Si Si O O O O O O O O Si O O Si Si Si O O Si O Si O Hf O O O Hf Hf Hf O O O Hf Hf O O O Hf Hf O O Hf O O O O Hf O O Hf Hf Hf O O O O O O Hf O Hf O O O O O Hf O Hf Hf O Hf O Hf O O O O O O Hf O Hf O O O O O Hf Hf O O O O O Gd O O Ta Ta Ta Ta O Ta O O O Gd O O O O O O O O Ta O O O", "tags": "10101111011001011011101010001011110111000010000100101010010000010110110022222221112212211212111112211222112221112121212121212121221122121211121111111111111111111111111111", "positions_angstrom": [[4.92, 0.71, 13.029], [9.276, 6.598, 8.928], [1.095, 9.997, 10.02], [2.996, 5.014, 5.21], [7.128, 1.341, 11.496], [6.69, 7.287, 11.378], [9.503, 6.687, 14.383], [0.505, 7.225, 14.048], [1.563, 6.036, 6.942], [8.948, 6.402, 10.478], [10.325, 0.115, 10.851], [9.256, 2.443, 7.495], [2.486, 1.594, 8.935], [8.912, 9.583, 16.687], [8.118, 1.306, 7.384], [8.935, 10.238, 10.116], [0.554, 3.943, 13.881], [5.619, 5.34, 8.482], [3.092, 0.482, 11.308], [2.542, 0.217, 9.821], [9.476, 5.991, 15.864], [3.418, 9.474, 7.465], [3.986, 4.86, 16.065], [8.483, 7.932, 8.409], [0.866, 9.701, 14.881], [4.455, 5.193, 5.913], [5.246, 6.572, 5.551], [1.819, 4.564, 6.278], [6.523, 0.732, 12.89], [4.248, 5.209, 7.571], [3.862, 10.126, 12.42], [0.429, 3.204, 10.376], [8.523, 7.936, 14.76], [9.748, 4.067, 11.063], [0.328, 7.123, 8.874], [4.448, 0.564, 18.961], [6.241, 8.8, 11.518], [1.68, 3.427, 11.386], [0.644, 3.569, 8.782], [4.739, 2.2, 7.628], [10.146, 8.079, 6.5], [4.772, 8.794, 6.889], [8.836, 5.248, 11.602], [6.522, 4.073, 7.962], [7.016, 1.912, 6.35], [3.622, 9.763, 9.067], [6.17, 6.789, 8.009], [6.465, 9.676, 10.185], [5.922, 2.996, 6.871], [5.887, 7.631, 6.636], [7.485, 0.435, 10.146], [8.675, 8.676, 6.984], [10.153, 10.221, 12.383], [8.685, 10.321, 7.032], [10.46, 1.698, 10.574], [0.257, 4.085, 6.175], [2.465, 3.141, 6.799], [9.072, 5.837, 13.086], [2.119, 8.528, 7.318], [7.323, 1.287, 8.799], [10.026, 3.853, 7.628], [3.101, 0.407, 6.732], [5.366, 3.873, 5.611], [6.102, 5.774, 11.405], [0.922, 7.451, 7.381], [6.784, 2.693, 15.306], [7.306, 4.728, 11.594], [9.201, 5.213, 8.029], [1.657, 3.228, 13.005], [5.32, 5.38, 10.052], [3.167, 1.871, 7.48], [7.318, 8.254, 6.146], [9.73, 2.395, 23.26], [8.375, 9.399, 24.72], [3.125, 5.895, 24.73], [8.375, 5.894, 24.722], [9.743, 5.894, 23.253], [7.074, 4.142, 24.359], [9.743, 9.396, 23.251], [7.038, 0.544, 18.821], [1.254, 0.149, 17.325], [10.12, 1.296, 15.483], [1.828, 7.644, 24.36], [7.08, 7.645, 24.351], [1.521, 1.318, 20.251], [8.317, 0.659, 22.77], [5.925, 2.397, 24.788], [8.382, 7.547, 17.014], [8.42, 7.801, 20.555], [3.067, 4.137, 22.779], [1.424, 4.049, 20.098], [1.82, 0.647, 24.367], [9.63, 7.162, 18.544], [9.533, 9.362, 21.143], [5.097, 9.111, 17.339], [2.946, 9.398, 13.515], [3.294, 7.68, 20.645], [0.673, 2.395, 24.79], [5.596, 4.142, 22.975], [5.765, 2.126, 18.68], [7.848, 4.117, 20.668], [4.491, 5.895, 23.258], [0.347, 4.142, 22.977], [5.935, 5.9, 24.78], [2.477, 8.104, 16.382], [4.189, 2.382, 21.085], [3.079, 7.647, 22.776], [5.595, 0.649, 22.975], [4.478, 2.396, 23.267], [1.19, 4.98, 17.567], [3.22, 0.564, 20.612], [4.227, 5.816, 21.173], [5.936, 9.394, 24.781], [9.387, 2.39, 21.191], [5.606, 7.647, 22.964], [9.555, 6.051, 21.101], [7.074, 0.648, 24.359], [3.157, 3.775, 13.382], [4.49, 9.397, 23.259], [0.115, 2.511, 19.652], [3.116, 2.398, 24.748], [0.247, 5.736, 19.387], [8.318, 4.136, 22.771], [3.367, 4.13, 20.482], [0.684, 5.898, 24.784], [3.225, 6.559, 14.209], [3.124, 9.398, 24.732], [10.165, 2.444, 17.684], [0.347, 0.649, 22.976], [3.066, 0.659, 22.781], [3.247, 9.627, 17.46], [4.346, 9.431, 21.2], [1.822, 4.142, 24.366], [8.367, 2.397, 24.739], [7.054, 6.07, 20.319], [0.357, 7.646, 22.967], [1.676, 6.747, 20.189], [8.33, 7.647, 22.766], [8.155, 0.54, 20.67], [5.843, 9.424, 19.18], [2.663, 9.257, 19.395], [0.683, 9.392, 24.783], [6.142, 4.093, 19.205], [7.013, 9.365, 20.913], [7.012, 9.63, 12.776], [10.181, 3.795, 15.873], [6.97, 2.284, 20.554], [9.27, 4.2, 19.314], [2.831, 4.087, 17.287], [1.677, 0.933, 15.233], [4.326, 4.902, 14.152], [9.967, 0.524, 17.366], [7.16, 1.328, 14.265], [2.124, 8.041, 14.573], [3.604, 2.928, 18.58], [9.612, 0.597, 19.227], [8.158, 3.409, 15.537], [9.212, 10.019, 14.255], [6.734, 6.273, 17.275], [4.938, 7.567, 19.446], [4.666, 8.856, 11.817], [5.149, 5.715, 12.673], [5.732, 3.628, 14.463], [6.093, 2.268, 16.729], [3.875, 5.335, 18.665], [3.325, 0.404, 15.857], [5.768, 5.959, 18.824], [7.48, 8.288, 18.709], [1.964, 2.777, 16.167], [1.784, 1.658, 13.499]]}, "structure_after_r2SCAN": {"cell_angstrom": [10.5, 10.5, 30.0], "elements": "O Si O O O O Si O O O Si O O O Si O O Si O Si O Si O O O Si O Si Si O Si Si O O O O Si O O O O O Si O O O O O Si Si Si Si O O O O O O O O Si O O Si Si Si O O Si O Si O Hf O O O Hf Hf Hf O O O Hf Hf O O O Hf Hf O O Hf O O O O Hf O O Hf Hf Hf O O O O O O Hf O Hf O O O O O Hf O Hf Hf O Hf O Hf O O O O O O Hf O Hf O O O O O Hf Hf O O O O O Gd O O Ta Ta Ta Ta O Ta O O O Gd O O O O O O O O Ta O O O", "tags": "10101111011001011011101010001011110111000010000100101010010000010110110022222221112212211212111112211222112221112121212121212121221122121211121111111111111111111111111111", "positions_angstrom": [[4.964, 0.677, 13.017], [9.276, 6.598, 8.928], [1.097, 10.015, 9.997], [2.996, 5.014, 5.21], [7.175, 1.315, 11.507], [6.714, 7.266, 11.324], [9.573, 6.598, 14.385], [0.59, 7.089, 14.036], [1.563, 6.036, 6.942], [8.988, 6.415, 10.486], [10.319, 0.112, 10.825], [9.256, 2.443, 7.495], [2.486, 1.594, 8.935], [9.01, 9.447, 16.729], [8.118, 1.306, 7.384], [8.928, 10.193, 10.111], [0.631, 3.823, 13.831], [5.619, 5.34, 8.482], [3.114, 0.448, 11.307], [2.55, 0.218, 9.822], [9.548, 5.888, 15.857], [3.418, 9.474, 7.465], [4.033, 4.791, 16.048], [8.483, 7.932, 8.409], [0.914, 9.585, 14.869], [4.455, 5.193, 5.913], [5.246, 6.572, 5.551], [1.819, 4.564, 6.278], [6.564, 0.688, 12.889], [4.248, 5.209, 7.571], [3.892, 10.101, 12.42], [0.461, 3.172, 10.366], [8.606, 7.853, 14.766], [9.868, 4.106, 11.082], [0.328, 7.123, 8.874], [4.55, 0.407, 18.933], [6.253, 8.772, 11.492], [1.75, 3.268, 11.344], [0.644, 3.569, 8.782], [4.739, 2.2, 7.628], [10.146, 8.079, 6.5], [4.772, 8.794, 6.889], [8.891, 5.238, 11.586], [6.522, 4.073, 7.962], [7.016, 1.912, 6.35], [3.622, 9.763, 9.067], [6.17, 6.789, 8.009], [6.451, 9.68, 10.173], [5.922, 2.996, 6.871], [5.887, 7.631, 6.636], [7.493, 0.422, 10.142], [8.675, 8.676, 6.984], [10.204, 10.228, 12.363], [8.685, 10.321, 7.032], [10.373, 1.7, 10.529], [0.257, 4.085, 6.175], [2.465, 3.141, 6.799], [9.085, 5.778, 13.091], [2.119, 8.528, 7.318], [7.323, 1.287, 8.799], [10.026, 3.853, 7.628], [3.101, 0.407, 6.732], [5.366, 3.873, 5.611], [6.158, 5.744, 11.382], [0.922, 7.451, 7.381], [6.84, 2.581, 15.333], [7.372, 4.696, 11.494], [9.201, 5.213, 8.029], [1.766, 3.131, 12.971], [5.32, 5.367, 10.054], [3.167, 1.871, 7.48], [7.318, 8.254, 6.146], [9.848, 2.239, 23.207], [8.493, 9.242, 24.668], [3.243, 5.738, 24.678], [8.493, 5.738, 24.669], [9.861, 5.737, 23.201], [7.192, 3.986, 24.307], [9.861, 9.24, 23.199], [7.118, 0.384, 18.815], [1.397, -0.005, 17.315], [10.245, 1.185, 15.477], [1.946, 7.488, 24.308], [7.198, 7.489, 24.299], [1.643, 1.182, 20.241], [8.435, 0.502, 22.717], [6.043, 2.24, 24.736], [8.474, 7.425, 17.009], [8.531, 7.642, 20.526], [3.185, 3.981, 22.726], [1.545, 3.91, 20.04], [1.938, 0.49, 24.315], [9.717, 7.002, 18.524], [9.645, 9.199, 21.088], [5.189, 8.921, 17.343], [2.994, 9.392, 13.543], [3.406, 7.518, 20.612], [0.791, 2.239, 24.737], [5.714, 3.986, 22.923], [5.86, 1.979, 18.69], [7.974, 3.957, 20.625], [4.609, 5.739, 23.205], [0.465, 3.986, 22.924], [6.053, 5.744, 24.727], [2.537, 7.996, 16.37], [4.312, 2.224, 21.042], [3.197, 7.491, 22.723], [5.713, 0.493, 22.923], [4.597, 2.24, 23.214], [1.29, 4.854, 17.544], [3.329, 0.407, 20.578], [4.328, 5.656, 21.138], [6.054, 9.237, 24.729], [9.497, 2.243, 21.158], [5.724, 7.49, 22.911], [9.683, 5.898, 21.067], [7.192, 0.491, 24.306], [3.241, 3.768, 13.305], [4.608, 9.24, 23.207], [0.239, 2.371, 19.64], [3.234, 2.242, 24.696], [0.349, 5.596, 19.36], [8.436, 3.98, 22.719], [3.474, 3.973, 20.46], [0.802, 5.742, 24.732], [3.344, 6.514, 14.186], [3.242, 9.242, 24.679], [10.359, 2.306, 17.68], [0.465, 0.493, 22.924], [3.184, 0.502, 22.728], [3.357, 9.48, 17.451], [4.466, 9.278, 21.157], [1.94, 3.986, 24.314], [8.485, 2.24, 24.686], [7.184, 5.902, 20.306], [0.476, 7.489, 22.914], [1.798, 6.592, 20.136], [8.448, 7.491, 22.714], [8.266, 0.388, 20.629], [5.939, 9.266, 19.175], [2.783, 9.103, 19.377], [0.801, 9.236, 24.73], [6.301, 3.942, 19.146], [7.134, 9.214, 20.881], [7.04, 9.582, 12.75], [10.281, 3.677, 15.862], [7.086, 2.133, 20.521], [9.395, 4.047, 19.281], [2.932, 3.952, 17.284], [1.819, 0.799, 15.213], [4.425, 4.835, 14.151], [10.109, 0.391, 17.338], [7.214, 1.245, 14.276], [2.191, 7.956, 14.56], [3.728, 2.782, 18.575], [9.714, 0.485, 19.199], [8.219, 3.278, 15.608], [9.238, 9.963, 14.237], [6.841, 6.126, 17.215], [5.058, 7.406, 19.45], [4.68, 8.82, 11.812], [5.305, 5.666, 12.717], [5.8, 3.514, 14.478], [6.137, 2.107, 16.732], [4.005, 5.179, 18.647], [3.462, 0.259, 15.863], [5.906, 5.814, 18.791], [7.556, 8.103, 18.701], [2.099, 2.629, 16.135], [1.953, 1.58, 13.5]]}, "run_times": ["melt and quench of 2 cells with the learned potential PET-MAD, 64 runs (170 atoms): 2,797 to 6,468 s each on 4 vCPUs (AMD EPYC, Intel Xeon).", "r²SCAN relaxation in VASP, 127 runs (170 atoms): 1,144 to 11,300 s each on 16 vCPUs (AMD EPYC, Intel Xeon).", "HSE06 single point in VASP, 4 runs (170 atoms): 1,618 to 2,633 s each on 16 vCPUs (AMD EPYC)."]}